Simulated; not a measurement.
{"formula": "Sc5Ti3N8", "space_group": "R-3m", "property": "optical response and colour of a metal", "method": {"name": "r²SCAN", "program": "dft", "known_error": "In our tests on 21 metals, its reflectance near 633 nm missed the measured one by 4 percentage points in the median, but by 19 to 28 in copper, TiN and AuAl₂, and in an earlier test by 38 in VN."}, "notes": ["The spectrum is that of independent particles, without local fields or spin–orbit coupling. The free electrons' damping isn't calculated, but taken as 0.1 eV. The transitions between bands are smeared by 0.1 eV, and their lifetimes, which would smooth peaks and dips, are left out.", "A reflectance is a flat surface's at normal incidence, and the colour is that of its mirror reflection in daylight. They and ε are means over polarisations. The film is free-standing and has that mean ε, and the sunlight is AM1.5G. The sphere is far smaller than the wavelength, and a value for a range is a mean over photon energy. The dip is the lowest clear local minimum from 390 to 750 nm, and its place is only rough.", "The lowest plasmon is taken as the first energy at which ε₁ rises through zero with an ε₂ under 2, or under 5 if that zero is sharp. The strongest peak of energy loss can lie far higher."], "structure": {"cell": {"a": 6.193, "c": 15.229}, "sites": [["Sc", "3a", 0, 0, 0], ["Sc", "3b", 0, 0, 0.5], ["Sc", "9d", 0.5, 0, 0.5], ["Ti", "9e", 0.5, 0, 0], ["N", "6c", 0, 0, 0.2545], ["N", "18h", 0.1632, 0.8368, 0.5868]], "relaxed_in": "r²SCAN", "starting_structure": "a calculated one from the Alexandria database"}, "values": {"unscreened_plasma_energy_of_free_electrons_eV": 5.24, "least_unscreened_plasma_energy_over_polarisations_eV": 5.11, "polarisation_of_plasmon_and_onset": "none, as they are those of the mean ε", "lowest_plasmon_eV": 1.78, "interband_onset_eV": null, "width_of_clear_window_above_plasmon_eV": 0.0, "reflectance_percent": {"450 nm": 23, "550 nm": 20, "633 nm": 8, "650 nm": 8}, "permittivity_at_633_nm": {"ε1": 2.0, "ε2": 1.5}, "dip_in_reflectance": {"wavelength_nm": 650, "reflectance_percent": 8}, "interband_ε2": {"0.5 eV": 11, "0.75 eV": 3.1, "1 eV": 1.8, "1.25 eV": 1.3, "1.5 eV": 1.2, "2 eV": 1.2, "3 eV": 4.2, "5 eV": 6.9}, "colour_CIELAB": {"L*": 49, "a*": -14, "b*": -10, "C*": 18}, "sunlight_absorbed_by_an_opaque_piece_percent": 50, "daylight_through_a_10_nm_film_percent": 73, "width_of_hyperbolic_range_eV": 0.0, "absorption_of_a_small_sphere_in_water_um2_per_um3": {"400 to 700 nm": 11, "700 to 1350 nm": 27}, "mean_interband_ε2_from_800_to_2500_nm": 2.7}, "ground_state": {"method": "r²SCAN", "program": "dft", "energy_above_hull_meV_per_atom": 4, "magnetic_order": "none"}, "notes_on_the_results": {"notes": ["The free electrons' plasma energy is 5.24 eV (5.3 across c and 5.1 along c). With the transitions between bands, the lowest plasmon lies at 1.78 eV, where the mean ε₁ rises through zero and ε₂, with the free electrons' part, is 1.7. By axis, the lowest plasmons are: 1.81 eV across c and none under 8 eV (a zero at 1.73 eV is too damped) along c.", "Up to 8 eV, the mean ε₂ of the transitions between bands has local peaks of 7.4 at 4.0 eV and 9.1 at 5.8 eV. It is already over 1 at 0.3 eV, the lowest energy that is looked at, so no onset is given. It is over 1 at the plasmon, so no clear window, in which it would stay under 1, opens there.", "At 633 nm, depending on the polarisation, it reflects 6% across c and 13% along c, a contrast of 7 points.", "Between 0.5 and 5 eV, a small sphere of it in water absorbs with its most prominent peak at 1.57 eV, where its cross-section for each volume is 86 μm² per μm³ and ε is −3.5 + 1.6i for the polarisation that absorbs most. The sphere's plasmon needs ε₁ near −3.5 and a small ε₂.", "From 7.65 eV to 8 eV, the highest that is looked at, ε₁ is negative for one polarisation and positive for another, and that is the widest of several such stretches. But to count as hyperbolic it has to be larger in size than ε₂ in both, and no such range is 0.05 eV wide. Within that stretch it comes nearest at 7.87 eV, where ε is −0.57 + 7.1i across c and 0.64 + 7.6i along c."]}, "run_times": {"this_property": ["r²SCAN single point with independent-particle optics (16 atoms, 7×7×7 k-mesh, 97 empty bands): 55 min on 4 vCPUs (AMD EPYC)."]}}